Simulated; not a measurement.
{"formula": "CsNaGa2H8", "space_group": "R-3", "property": "lattice thermal conductivity", "of": {"temperature_K": 600}, "method": {"name": "the phonons' Boltzmann equation with three-phonon, four-phonon and isotope scattering, and wave-like tunnelling between branches, on forces from r²SCAN", "program": "The DFT code, phono3py 4.13 and FourPhonon 1.3, with our own scripts for the force constants", "known_error": "In our tests near 300 K, some in PBEsol, crystals that were too anharmonic for this method or had imaginary modes came out at 0.3 to 4 times the measured value."}, "notes": ["The crystal is taken as perfectly ordered, and any mixing of its elements on one kind of site, as in a solid solution, would usually lower the conductivity, and greatly if their masses differ widely.", "Wavevectors q are in the reciprocal axes of the conventional cell.", "The remaining notes are on the crystal's structure and ground state.", "The gap in r²SCAN is typically 20 to 30% too narrow, by our tests."], "caution": "Some of these results are doubtful; see the notes after them.", "values": {"conductivity_W_per_m_K": null}, "structure": {"cell": {"a": 5.307, "c": 24.59}, "sites": [["Cs", "3a", 0, 0, 0], ["Na", "3b", 0, 0, 0.5], ["Ga", "6c", 0, 0, 0.2417], ["H", "6c", 0, 0, 0.3066], ["H", "18f", 0.0114, 0.2898, 0.2224]], "relaxed_in": "r²SCAN", "starting_structure": "a calculated one, made by putting other elements into a structure from the Materials Project or the Crystallography Open Database and relaxing it with the learned potential PET-OMat"}, "ground_state": {"method": "r²SCAN", "program": "dft", "energy_above_hull_meV_per_atom": 5, "magnetic_order": "none"}, "notes_on_the_results": {"notes": ["The conductivity isn't settled, since in displacements as large as thermal motion's at 600 K the cubic forces are 34.0% of the harmonic ones, and we trust force constants of the lattice at rest only up to 30%. The fitted force constants give no imaginary phonon.", "The calculation gives its phonons a mean width of 51.8% of their frequencies, counting none as over 100%, which is too wide for the method, whose limit is 8%. That width may be the method's error, since the crystal has stiff bonds, with phonons up to 1876 cm⁻¹, and where such bonds swing, as in a molecular ion, this method can overstate four-phonon scattering. Without four-phonon scattering, whose calculated rates are unsure once they are so high, the mean width would be 6.7%. The solution itself came to 1.72 W/(m K), as a mean over directions. That and the figures below may be far off, and count as no values. In our tests, crystals that were too anharmonic mostly came out at 0.4 to 0.9 times their measured conductivities, but CuI at 4 times. The force constants were fitted to the forces in 118 randomly displaced supercells, with Born charges found by perturbation theory with r²SCAN.", "By direction, the solution came to 1.80 W/(m K) in the plane of a and b, and 1.55 along c.", "The heat capacity is 1.87 MJ/(m³ K). In displacements as large as classical thermal motion's, the cubic forces are 34% of the harmonic ones. The strongest bonds set that figure, which says little of a loosely held atom. Over all the modes, most of which carry little heat, the phonons' widths are on average 51.8% of their frequencies, and would be 6.7% without four-phonon scattering. Four-phonon collisions make 45% of the scattering of those that carry the heat.", "Half of the heat is carried by phonons below 24 cm⁻¹, and nine tenths below 58, in a spectrum that reaches 1876 and whose widest gap runs from 852 to 1769. Half is carried by free paths of over 4.7 nm, in modes that hold 0.75% of the heat capacity. Half is carried by phonons that are faster than 1.5 km/s, and half by those that live longer than 3.0 ps. These medians follow whichever modes still carry the heat, so more scattering can raise them.", "By frequency, 31% of the heat is carried below 20 cm⁻¹, and from there, in steps of 10 cm⁻¹, the shares are 35, 17, 4, 4 and 4%, with 5% above 70. By branch, counted from the lowest at each wavevector, the first 6 carry 34, 27, 26, 3, 3 and 2%, and the other 30 together 4%.", "These are the 8 modes with the largest shares of the heat on this mesh of 729 wavevectors, each with its number of equivalent wavevectors, its frequency, speed and lifetime, and their joint share: branch 3 at q = (1/9, 0, 0), ×6, 23 cm⁻¹, 2.9 km/s, 3.6 ps, 5.1%; branch 3 at q = (0, 1/9, 1/3), ×6, 23 cm⁻¹, 2.4 km/s, 5.1 ps, 4.2%; branch 2 at q = (1/9, 0, 0), ×6, 14 cm⁻¹, 2.1 km/s, 5.1 ps, 3.8%; branch 3 at q = (0, 0, 1/3), ×2, 11 cm⁻¹, 2.4 km/s, 22 ps, 3.5%; branch 1 at q = (1/9, 0, 0), ×6, 13 cm⁻¹, 1.9 km/s, 5.0 ps, 3.2%; branch 1 at q = (0, 1/9, 1/3), ×6, 15 cm⁻¹, 2.1 km/s, 4.3 ps, 2.7%; branch 2 at q = (1/9, 0, 1/3), ×6, 12 cm⁻¹, 1.2 km/s, 13 ps, 2.7%; branch 1 at q = (1/9, 0, 1/3), ×6, 11 cm⁻¹, 1.3 km/s, 11 ps, 2.5%. The modes nearest Γ also stand for the longer waves that the mesh misses, so their shares, and those of the lowest frequencies, depend on the mesh. The four-phonon rates are sampled at random, so the lifetime and share of a mode that is scattered mostly that way can be far off.", "It would be 17% higher without four-phonon scattering, the same with one isotope of each element, and the same by relaxation times. Tunnelling between modes gives 88% of it, or 1.5 W/(m K), which is left out of the shares of the heat above. In grains of 100 nm, whose walls scatter every phonon, it is 1.70 W/(m K), or 99% as much. That includes 1.5 W/(m K) of tunnelling, which was calculated again with the walls' scattering added to the modes' widths. Of the heat in those grains, tunnelling aside, half is carried below 25 cm⁻¹ and nine tenths below 59, and the lowest three branches carry 87%. With tunnelling, the conductivity within such a grain is 1.79 W/(m K) along a, 1.79 along b and 1.54 along c. Tunnelling isn't calculated again for the mean values without four-phonon scattering and with one isotope of each element, but is held at 1.5 W/(m K).", "By the fitted force constants, the lowest optical mode at Γ is 62 cm⁻¹, moving the atoms mostly perpendicular to c, with 54% of its kinetic energy on Cs, 32% on Ga and 10% on Na; and the lowest mode of the waves that double the cell, at q = (0, 1/2, 1), is 30 cm⁻¹, with 66% of its kinetic energy on Cs and 29% on Ga. Under 40 cm⁻¹ the fit can be off by tens of cm⁻¹, and can hide a weak instability. A mode can be low because its atoms are heavy, so these shares needn't show which atom is held most loosely.", "At 600 K its phonons are strongly damped. Heat then also shifts their frequencies, which is left out, and can change the value by a third or more. The widths and the four-phonon share may be too high, and the conductivity too low, since the crystal has stiff bonds, with phonons up to 1876 cm⁻¹, and where such bonds swing, as in a molecular ion, this method can overstate four-phonon scattering. Hydrogen's zero-point motion is large, and its effect on the force constants is left out. In our test, r²SCAN gave LiH 1.5 times its measured conductivity, and NaH 3 times a pressed pellet's.", "A separate calculation of its harmonic spectrum, by frozen waves, found no imaginary mode at its own wavevectors."]}, "run_times": {"this_property": ["Drawing of randomly displaced supercells: 1 s on 4 vCPUs (AMD EPYC).", "r²SCAN single point, 110 runs: from 7 s (36 atoms, 2×2×2 k-mesh) to 88 s (60 atoms, 2×2×2 k-mesh) on 4 vCPUs, summing to 34 min.", "r²SCAN single point, 11 runs: from 5 s (48 atoms, 12 k-points) to 13 s (60 atoms, 2×2×2 k-mesh) on 16 vCPUs (AMD EPYC), summing to 85 s.", "r²SCAN single point (60 atoms, 18 k-points): 3 s on one H100 GPU.", "r²SCAN DFPT permittivity and Born charges with their ground state (12 atoms, 49 k-points, further k-points of its own for the field's response): 9 s on 4 vCPUs (AMD EPYC 9R45).", "phono3py and FourPhonon, phonon Boltzmann transport with three-phonon scattering and randomly sampled four-phonon processes, after a fit of force constants to given forces (12 atoms, 729 three-phonon q-points): 4.7 min on 16 vCPUs (AMD EPYC).", "Together these used 3.9 vCPU-hours and 3 s of an H100."]}}